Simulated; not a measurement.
{"formula": "TiV3O8", "space_group": "P1", "property": "band gap", "method": {"name": "HSE06, without phonons or spin–orbit coupling", "program": "dft", "known_error": "In our tests on seven magnetic oxides of Ti or V, HSE06's gap was 0.9 to 2.2 eV wider than the measured one."}, "notes": ["The least direct gap is taken within one spin.", "HSE06's band edges were sought on its k-mesh, at points where the ground state's bands lie at or near their edges, and where its own levels pointed to a narrower gap. So a place that symmetry doesn't fix is usually taken from those bands, and is only rough.", "HSE06 can hold up moments and open a false gap in a compound that is really a metal, as many with one d electron or a mixed valence are.", "Coordinates of k are in the reciprocal axes of the conventional cell.", "The remaining notes are on the crystal's structure and ground state.", "r²SCAN+U can choose the wrong magnetic order, or give one to a crystal that really has none.", "A U can give moments to a compound with one d electron that really has none, as it does the metal SrVO₃, and VO₂, whose ions really pair."], "values": {"band_gap_eV": 1.88, "gap_type": "indirect", "valence_top_at": "near k = (−0.49, 0.17, 0.31)", "conduction_bottom_at": "zone-boundary point k = (0, 0.5, −0.5)", "least_direct_gap_eV": 2.35, "least_direct_gap_at": "zone-boundary point k = (0, 0.5, −0.5)", "sizes_of_the_largest_moments_within_atomic_spheres_μB": {"V": 0.77}}, "structure": {"cell": {"a": 3.708, "b": 7.651, "c": 10.271, "alpha": 90.72, "beta": 100.06, "gamma": 103.81}, "sites": [["Ti", "1a", 0, 0, 0], ["Ti", "1a", -0.0015, 0.4998, 0.5003], ["V", "1a", 0.0354, 0.3784, 0.7957], ["V", "1a", 0.1235, 0.878, 0.2957], ["V", "1a", 0.3405, 0.7727, 0.8102], ["V", "1a", 0.3392, 0.2729, 0.31], ["V", "1a", 0.3722, 0.1547, 0.6088], ["V", "1a", 0.3836, 0.6549, 0.1086], ["O", "1a", 0.0543, 0.1969, 0.9171], ["O", "1a", 0.0499, 0.6966, 0.4172], ["O", "1a", 0.1272, 0.5871, 0.6799], ["O", "1a", 0.1321, 0.0873, 0.1796], ["O", "1a", 0.2432, 0.5708, 0.9224], ["O", "1a", 0.252, 0.0705, 0.4232], ["O", "1a", 0.3197, 0.9646, 0.6852], ["O", "1a", 0.3221, 0.4645, 0.1849], ["O", "1a", 0.4542, 0.9201, 0.9859], ["O", "1a", 0.4509, 0.4199, 0.486], ["O", "1a", 0.5405, 0.3415, 0.7623], ["O", "1a", 0.5519, 0.8409, 0.2621], ["O", "1a", 0.8228, 0.312, 0.332], ["O", "1a", 0.8235, 0.812, 0.8318], ["O", "1a", 0.917, 0.2351, 0.6142], ["O", "1a", 0.9256, 0.7352, 0.1139]], "relaxed_in": "r²SCAN+U (U = 1.4 eV on Ti and 1 eV on V)", "starting_structure": "a calculated one from the Materials Project"}, "ground_state": {"method": "r²SCAN+U", "program": "dft", "energy_above_hull_meV_per_atom": 23, "band_gap_eV": 0.37, "magnetic_order": "ferromagnetic"}, "notes_on_the_results": {"notes": ["Both edges belong to the majority spin."]}, "run_times": {"this_property": ["HSE06 single point with band energies (24 atoms, 30 k-points, bands at 7 k-points, spin-polarised): 1.8 min on 16 vCPUs (AMD EPYC)."]}}